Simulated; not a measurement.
{"material": "amorphous SiO₂/largely crystalline HfO₂ with an oxide layer of 75% Ti and 25% In", "family": "dipole layers between amorphous silica and largely crystalline hafnia", "design": {"dopant": "In", "codopant": "Ti", "share": 75}, "added_cations_1e14_per_cm2": {"In": 1.81, "Ti": 5.44}, "method": "Learned potentials made this structure. NEP89 quenched the two films, and PET-MAD relaxed them, and then, with every mass set to 25 u, melted the middle of the stack at 5000 K, held it at 3200 K for 4.5 ps, cooled it to 1400 K in 9 ps and then to 100 K, and relaxed it. r²SCAN at 500 eV (PAW, Γ point, dipole correction) then relaxed it for up to 12 steps, towards 0.12 eV/Å. Atoms tagged 0 stayed where the potentials put them, and those tagged 2 moved as one body. The undoped stacks' and crystalline oxides' values were calculated beforehand in the DFT code, with the same PAW files. A threshold shift is the vacuum step of a blank, which is the same stack with a layer of HfO₂, less this stack's.", "check_against_measurements": "This method missed its check: for six elements, differences between mean shifts were 0.32 V off, where 0.25 was allowed and predicting no change gives 0.44. That supports a large change's direction, and not its size. The other quantities are unchecked. No measured shift was compared for In. Measured with Ti alone, in other stacks: about +0.25 V for 1 nm of its oxide (Maeng et al., Applied Physics Letters 96, 082905, 2010).", "limits": "There is no silicon channel, gate metal or fixed charge, and the layer was put at the interface by hand. The potentials have no explicit long-range electrostatics. PET-MAD's energies favour large dipoles more than r²SCAN's do, so it probably exaggerates differences between layers. The slab's free faces can set its gap. The melt's height is fixed by an assumed volume for each oxide, which the added thickness mostly repeats.", "note": "This is one small glass. Its step scatters from glass to glass by 0.6 to 1.2 V, depending on the layer, so only the mean of many is a prediction. A state's shares are as the DFT code divides it among the atoms, and another division would give other shares.", "zero_of_the_shifts": "The blank only adds HfO₂ to HfO₂, which should shift nothing, yet its vacuum step lies 0.26 ± 0.05 V from that of the stack with no layer, for an unknown cause. So the zero of these shifts is unsure by about that much, and those from the blank were mostly more negative than the measured ones. This layer's mean shift is negative from the blank and positive from the stack with no layer, so the calculation doesn't show which way it moves a threshold.", "threshold_shift_of_all_cells_V": {"mean": -0.133, "standard_error": 0.06, "cells": 127, "mean_from_the_stack_with_no_layer": 0.128}, "r2SCAN": {"vacuum_step_hafnia_less_silica_eV": -2.77, "slab_gap_eV": 1.976, "highest_filled_state_shares": {"O": 0.95, "Si": 0.04, "Hf": 0.0, "In": 0.01, "Ti": 0.0}, "lowest_empty_state_shares": {"O": 0.18, "Si": 0.0, "Hf": 0.02, "In": 0.0, "Ti": 0.8}, "threshold_shift_V": 1.178, "largest_force_left_eV_per_angstrom": 1.077, "dopants": {"In": {"effective_coordination_number": 4.21, "oxygen_bond_angstrom": 2.11, "share_of_its_oxygens_on_Si": 0.5, "share_of_its_oxygens_on_Hf": 0.3}, "Ti": {"effective_coordination_number": 3.87, "oxygen_bond_angstrom": 1.84, "share_of_its_oxygens_on_Si": 0.1, "share_of_its_oxygens_on_Hf": 0.7}}, "Si_O_Si_bridges": 45, "oxygens_on_one_Si": 6, "O_O_bonds": 0}, "structure_from_the_learned_potentials": {"cell_angstrom": [10.5, 10.5, 29.0], "elements": "O O O Si O Si O Si O O O Si Si O Si O Si O O Si O O O Si Si O O O Si Si O Si O Si O Si O Si O Si O O Si O Si O O O O Si O O O O O O O O O O Si O Si O Si O O O O O Si O O O O O Hf O Hf Hf Hf Hf O O O O Hf O O Hf O O Hf O O Hf O O Hf O O O Hf O O O O Hf O Hf Hf O O O Hf O Hf O Hf O Hf O O Hf O O O O O O O O O O Hf Hf O Hf O Hf O O Hf O O O In O In O Ti Ti O Ti O O O Ti O O O O O Ti O Ti O", "tags": "00010110010111000001011011011100011010101001101101001010110000110101000111112111221121212222221222112111212122122211121211122221211211212212211211111111111111111111111", "positions_angstrom": [[5.747, 2.725, 7.66], [1.735, 3.892, 5.691], [0.318, 4.396, 7.837], [6.22, 3.104, 9.147], [6.294, 5.914, 7.52], [5.34, 4.168, 12.627], [2.188, 4.039, 9.875], [0.259, 4.372, 6.21], [9.318, 0.576, 5.429], [8.397, 5.948, 12.237], [5.131, 6.697, 5.424], [0.396, 8.7, 11.834], [0.897, 4.886, 9.34], [3.407, 1.798, 10.79], [8.843, 1.992, 6.089], [10.344, 5.91, 5.807], [7.461, 5.685, 8.622], [9.013, 8.357, 6.069], [1.593, 8.544, 7.793], [5.704, 9.376, 11.582], [6.5, 4.325, 5.469], [5.598, 9.104, 9.949], [9.698, 9.77, 12.06], [5.953, 2.95, 6.071], [1.677, 7.979, 9.289], [6.589, 8.053, 12.066], [3.918, 0.04, 8.656], [10.288, 4.943, 10.563], [10.005, 5.644, 12.04], [4.293, 8.974, 9.017], [9.634, 3.344, 5.6], [9.035, 6.769, 6.271], [1.346, 0.962, 8.462], [3.491, 3.367, 10.61], [6.268, 2.86, 12.377], [6.416, 5.857, 5.89], [0.058, 4.767, 13.267], [2.049, 9.017, 6.311], [6.81, 1.899, 10.03], [10.226, 0.905, 8.492], [7.195, 6.528, 9.963], [4.352, 7.884, 7.763], [3.193, 3.701, 6.419], [1.388, 6.413, 9.171], [7.049, 6.581, 11.574], [0.735, 9.336, 5.453], [3.13, 8.292, 9.918], [5.916, 5.546, 12.07], [9.304, 1.963, 7.658], [7.1, 1.665, 11.618], [8.743, 6.346, 7.844], [9.842, 10.011, 7.766], [0.866, 1.32, 12.191], [4.4, 3.028, 5.506], [6.634, 0.165, 11.925], [3.531, 5.275, 6.9], [4.901, 3.777, 9.824], [3.804, 4.032, 12.117], [7.236, 1.981, 5.754], [2.794, 10.474, 6.418], [9.833, 9.723, 6.166], [7.792, 6.409, 5.316], [9.948, 0.862, 11.636], [8.647, 1.752, 12.117], [3.943, 6.858, 6.526], [9.79, 0.982, 10.016], [7.516, 4.09, 8.939], [0.693, 8.815, 10.244], [2.828, 7.73, 5.713], [3.059, 2.506, 7.541], [2.815, 0.906, 7.771], [4.298, 9.633, 12.296], [0.244, 0.148, 17.776], [3.782, 2.674, 18.136], [0.49, 2.829, 18.238], [5.377, 2.529, 16.272], [0.437, 5.601, 23.254], [8.665, 5.0, 15.93], [9.32, 3.889, 17.683], [0.438, 1.397, 19.607], [2.188, 8.266, 22.149], [7.436, 5.602, 23.254], [9.208, 0.182, 19.919], [2.333, 9.133, 16.176], [7.438, 6.854, 21.67], [5.686, 2.697, 19.969], [9.186, 8.265, 22.152], [9.152, 2.792, 19.966], [7.435, 4.13, 21.866], [5.684, 3.014, 22.156], [0.436, 9.381, 21.866], [9.185, 4.454, 23.681], [7.438, 0.35, 23.26], [7.434, 1.604, 21.678], [5.916, 0.173, 19.499], [0.437, 0.349, 23.26], [5.691, 9.703, 23.681], [2.186, 4.452, 23.684], [2.164, 4.016, 18.115], [2.211, 2.699, 20.058], [7.439, 9.383, 21.863], [0.493, 5.245, 17.483], [7.36, 6.69, 19.616], [7.374, 2.915, 17.924], [5.681, 1.646, 23.632], [8.905, 9.153, 16.26], [2.185, 6.894, 23.622], [0.342, 6.56, 19.429], [5.686, 6.897, 23.624], [3.935, 5.602, 23.252], [5.463, 3.892, 18.216], [3.933, 4.129, 21.864], [9.184, 9.701, 23.684], [9.188, 1.644, 23.632], [9.666, 0.822, 16.006], [0.377, 8.075, 18.138], [2.211, 9.201, 18.149], [2.184, 1.642, 23.635], [9.251, 9.317, 18.422], [5.684, 4.456, 23.678], [3.844, 1.341, 19.602], [5.644, 8.015, 19.993], [2.075, 0.18, 19.656], [2.184, 3.012, 22.159], [0.436, 6.854, 21.669], [3.937, 6.854, 21.669], [2.189, 9.7, 23.679], [3.986, 7.968, 18.09], [9.189, 6.895, 23.626], [9.13, 7.945, 20.017], [2.209, 7.93, 19.941], [0.436, 1.602, 21.677], [3.874, 5.192, 18.042], [9.847, 2.758, 16.071], [9.184, 3.014, 22.158], [3.861, 6.568, 19.54], [3.933, 1.603, 21.677], [5.689, 8.266, 22.15], [6.021, 9.833, 16.567], [3.939, 0.349, 23.259], [3.941, 9.382, 21.865], [7.318, 8.105, 18.032], [7.565, 1.54, 19.577], [0.436, 4.129, 21.867], [8.958, 5.532, 19.089], [0.294, 10.387, 14.811], [0.329, 5.206, 15.228], [7.739, 1.106, 15.19], [2.813, 0.594, 12.347], [2.436, 3.905, 15.953], [3.925, 3.116, 15.126], [1.276, 8.834, 14.751], [3.939, 10.414, 18.113], [6.677, 1.211, 16.51], [6.966, 7.134, 15.045], [5.335, 4.354, 14.294], [3.499, 1.84, 14.102], [7.288, 8.492, 16.174], [0.126, 7.14, 12.081], [0.587, 7.245, 15.033], [5.821, 5.43, 19.614], [1.638, 9.079, 12.866], [6.262, 5.262, 16.897], [5.373, 9.269, 18.415], [8.072, 0.567, 17.739], [6.954, 5.334, 15.331], [2.0, 5.428, 19.639]]}, "structure_after_r2SCAN": {"cell_angstrom": [10.5, 10.5, 29.0], "elements": "O O O Si O Si O Si O O O Si Si O Si O Si O O Si O O O Si Si O O O Si Si O Si O Si O Si O Si O Si O O Si O Si O O O O Si O O O O O O O O O O Si O Si O Si O O O O O Si O O O O O Hf O Hf Hf Hf Hf O O O O Hf O O Hf O O Hf O O Hf O O Hf O O O Hf O O O O Hf O Hf Hf O O O Hf O Hf O Hf O Hf O O Hf O O O O O O O O O O Hf Hf O Hf O Hf O O Hf O O O In O In O Ti Ti O Ti O O O Ti O O O O O Ti O Ti O", "tags": "00010110010111000001011011011100011010101001101101001010110000110101000111112111221121212222221222112111212122122211121211122221211211212212211211111111111111111111111", "positions_angstrom": [[5.747, 2.725, 7.66], [1.735, 3.892, 5.691], [0.318, 4.396, 7.837], [6.207, 3.103, 9.147], [6.294, 5.914, 7.52], [5.21, 4.074, 12.583], [2.114, 3.976, 9.904], [0.259, 4.372, 6.21], [9.318, 0.576, 5.429], [8.184, 5.738, 12.173], [5.131, 6.697, 5.424], [0.153, 8.577, 11.667], [0.864, 4.851, 9.32], [3.286, 1.666, 10.7], [8.843, 1.992, 6.089], [10.344, 5.91, 5.807], [7.461, 5.685, 8.622], [9.013, 8.357, 6.069], [1.593, 8.544, 7.793], [5.621, 9.288, 11.566], [6.5, 4.325, 5.469], [5.555, 9.045, 9.944], [9.482, 9.671, 11.865], [5.953, 2.95, 6.071], [1.652, 7.928, 9.253], [6.491, 7.966, 12.081], [3.918, 0.04, 8.656], [10.158, 4.894, 10.43], [9.787, 5.517, 11.901], [4.257, 8.97, 8.998], [9.634, 3.344, 5.6], [9.035, 6.769, 6.271], [1.346, 0.962, 8.462], [3.4, 3.233, 10.574], [6.182, 2.796, 12.411], [6.416, 5.857, 5.89], [-0.109, 4.585, 13.058], [2.049, 9.017, 6.311], [6.784, 1.892, 10.035], [10.226, 0.905, 8.492], [7.099, 6.512, 9.95], [4.352, 7.884, 7.763], [3.193, 3.701, 6.419], [1.432, 6.354, 9.194], [6.885, 6.487, 11.547], [0.735, 9.336, 5.453], [3.072, 8.326, 9.912], [5.693, 5.48, 12.011], [9.304, 1.963, 7.658], [7.002, 1.601, 11.615], [8.743, 6.346, 7.844], [9.842, 10.011, 7.766], [0.739, 1.163, 12.17], [4.4, 3.028, 5.506], [6.489, 0.116, 11.903], [3.531, 5.275, 6.9], [4.85, 3.689, 9.879], [3.662, 3.812, 12.154], [7.236, 1.981, 5.754], [2.794, 10.474, 6.418], [9.833, 9.723, 6.166], [7.792, 6.409, 5.316], [9.817, 0.774, 11.587], [8.536, 1.64, 12.15], [3.943, 6.858, 6.526], [9.732, 1.004, 9.991], [7.516, 4.09, 8.939], [0.563, 8.707, 10.126], [2.828, 7.73, 5.713], [3.059, 2.506, 7.541], [2.815, 0.906, 7.771], [4.206, 9.488, 12.287], [-0.553, -0.28, 17.47], [3.048, 2.269, 17.79], [-0.262, 2.404, 17.788], [4.72, 2.311, 15.943], [-0.391, 5.126, 22.895], [8.053, 4.719, 15.613], [8.548, 3.448, 17.327], [-0.383, 0.986, 19.219], [1.36, 7.791, 21.79], [6.608, 5.127, 22.895], [8.39, -0.255, 19.579], [1.744, 8.982, 15.954], [6.61, 6.379, 21.311], [4.862, 2.267, 19.647], [8.358, 7.79, 21.793], [8.386, 2.335, 19.587], [6.607, 3.655, 21.507], [4.856, 2.54, 21.797], [-0.392, 8.906, 21.507], [8.357, 3.979, 23.322], [6.61, -0.125, 22.901], [6.606, 1.129, 21.319], [5.129, -0.246, 19.215], [-0.392, -0.126, 22.901], [4.863, 9.228, 23.322], [1.358, 3.977, 23.325], [1.435, 3.593, 17.757], [1.387, 2.281, 19.682], [6.611, 8.908, 21.504], [-0.246, 4.828, 17.149], [6.513, 6.225, 19.131], [6.555, 2.498, 17.672], [4.853, 1.171, 23.274], [8.255, 8.746, 15.998], [1.357, 6.419, 23.263], [-0.462, 6.112, 19.095], [4.858, 6.422, 23.265], [3.107, 5.127, 22.893], [4.722, 3.515, 17.973], [3.105, 3.654, 21.505], [8.356, 9.226, 23.325], [8.36, 1.169, 23.274], [8.929, 0.266, 15.683], [-0.412, 7.649, 17.85], [1.401, 8.806, 17.892], [1.356, 1.167, 23.276], [8.425, 8.855, 18.112], [4.856, 3.981, 23.319], [3.041, 0.941, 19.266], [4.853, 7.558, 19.632], [1.24, -0.235, 19.368], [1.356, 2.537, 21.8], [-0.392, 6.378, 21.31], [3.109, 6.38, 21.31], [1.361, 9.225, 23.32], [3.178, 7.565, 17.762], [8.361, 6.42, 23.267], [8.266, 7.464, 19.657], [1.406, 7.488, 19.633], [-0.392, 1.127, 21.318], [3.147, 4.796, 17.66], [8.634, 2.186, 15.837], [8.356, 2.539, 21.799], [3.069, 6.146, 19.196], [3.105, 1.128, 21.318], [4.861, 7.791, 21.791], [5.131, 9.682, 16.321], [3.11, -0.126, 22.9], [3.113, 8.907, 21.507], [6.477, 7.9, 17.666], [6.758, 1.083, 19.24], [-0.392, 3.654, 21.508], [8.194, 5.082, 18.771], [-0.308, 10.078, 14.487], [-0.101, 5.031, 15.01], [6.93, 0.21, 14.889], [2.629, 0.313, 12.114], [1.791, 3.632, 15.592], [3.344, 2.96, 14.733], [0.804, 8.621, 14.51], [3.126, 9.986, 17.9], [5.939, 0.874, 16.159], [6.253, 6.995, 14.883], [5.043, 4.253, 14.238], [3.032, 1.559, 13.902], [6.545, 8.511, 15.737], [-0.191, 7.05, 11.968], [0.103, 7.054, 14.871], [4.951, 4.984, 19.435], [1.41, 8.904, 12.696], [5.83, 5.112, 17.031], [4.593, 8.864, 18.108], [7.248, 0.153, 17.399], [6.36, 5.225, 15.328], [1.235, 4.998, 19.27]]}, "run_times": ["melt and quench of 2 cells with the learned potential PET-MAD, 64 runs (167 atoms): 2,274 to 6,223 s each on 4 vCPUs (AMD EPYC, Intel Xeon).", "r²SCAN relaxation, 128 runs (167 atoms): 106 to 886 s each on 16 vCPUs (AMD EPYC, Intel Xeon).", "HSE06 single point, 4 runs (167 atoms): 436 to 831 s each on 16 vCPUs (AMD EPYC, Intel Xeon)."]}